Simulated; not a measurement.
{"formula": "Sc2FeB6", "space_group": "Pbam", "property": "Bader charges", "method": {"name": "r²SCAN, with Bader's analysis of the density", "program": "our DFT code", "known_error": "In our tests on over 100 crystals, our DFT code's and VASP's mean charges of an element differed by 0.01 e in the median, and by about 0.3 e at most, in perchlorates, where our DFT code's match a calculation with all the electrons."}, "notes": ["Sites are numbered by element in the order of the structure's list, and are given only where an element's atoms differ by 0.05 e or more.", "A Bader charge is not an oxidation state: in a salt it's usually smaller, and in an alloy it also counts how the atoms share the space.", "Our own script averages the atoms' charges, and gives any maximum of the density on a bond between two like atoms of a non-metal or metalloid to those atoms.", "Electrons between the atoms, as in an electride, count as an atom's unless the density has a maximum there."], "values": {"mean_charges_e": {"Sc": 1.66, "Fe": 0.37, "B": -0.61}, "charges_of_unlike_sites_e": {"Sc1": 1.6, "Sc2": 1.71, "B1": -0.6, "B2": -0.52, "B3": -0.78, "B4": -0.57, "B5": -0.6, "B6": -0.61}, "mean_basin_volumes_Å3": {"Sc": 9.0, "Fe": 10.0, "B": 8.8}}, "structure": {"cell": {"a": 8.778, "b": 11.078, "c": 3.333}, "sites": [["Sc", "4g", 0.0567, 0.1289, 0], ["Sc", "4g", 0.1796, 0.415, 0], ["Fe", "4g", 0.1393, 0.6803, 0], ["B", "4h", 0.0178, 0.2881, 0.5], ["B", "4h", 0.0538, 0.5663, 0.5], ["B", "4h", 0.1037, 0.9717, 0.5], ["B", "4h", 0.1308, 0.816, 0.5], ["B", "4h", 0.2077, 0.2356, 0.5], ["B", "4h", 0.2492, 0.5805, 0.5]], "relaxed_in": "r²SCAN", "starting_structure": "a calculated one from the Open Quantum Materials Database"}, "ground_state": {"method": "r²SCAN", "program": "our DFT code", "energy_above_hull_meV_per_atom": 0, "magnetic_order": "none"}, "run_times": {"this_property": ["Our DFT code, r²SCAN single point with Bader charges (36 atoms, 264 k-points): 39 s on 16 vCPUs (AMD EPYC)."]}}